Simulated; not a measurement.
{"formula": "RbV2AsO8", "space_group": "P-3", "property": "band gap", "method": {"name": "HSE06, without phonons or spin–orbit coupling, but for the values that name the coupling", "program": "dft"}, "notes": ["HSE06's band edges were sought on its k-mesh, at points where the ground state's bands lie at or near their edges, and where its own levels pointed to a narrower gap. So a place that symmetry doesn't fix is usually taken from those bands, and is only rough.", "Coordinates of k are in the reciprocal axes of the conventional cell."], "values": {"band_gap_eV": 4.21, "gap_type": "indirect", "valence_top_at": "M", "conduction_bottom_at": "near k = (0.65, −0.34, 0.32)", "least_direct_gap_eV": 4.3, "least_direct_gap_at": "near k = (0.63, −0.25, 0.17)", "band_gap_with_spin_orbit_eV": 4.2}, "structure": {"cell": {"a": 5.12, "c": 7.9}, "sites": [["Rb", "1a", 0, 0, 0], ["V", "2d", "1/3", "2/3", 0.301], ["As", "1b", 0, 0, 0.5], ["O", "2d", "1/3", "2/3", 0.097], ["O", "6g", 0.0502, 0.308, 0.364]], "relaxed_in": "r²SCAN", "starting_structure": "a calculated one from the Alexandria database"}, "ground_state": {"method": "r²SCAN", "program": "dft", "energy_above_hull_meV_per_atom": 11, "band_gap_eV": 3.03, "magnetic_order": "none"}, "notes_on_the_results": {"notes": ["The gap with spin–orbit coupling is HSE06's, less the 0.01 eV that the coupling takes from the gap in r²SCAN on this structure."], "on_the_method": {"known_error": "In our tests on 35 oxides of early transition metals to which it gave over 4 eV, HSE06's gap was always wider than the measured one, mostly an edge of absorption, by 1.0 eV on average."}}, "run_times": {"this_property": ["HSE06 single point with band energies (12 atoms, 36 k-points, bands at 4 k-points): 15 s on 16 vCPUs (Intel Xeon).", "r²SCAN+SOC single point with band energies (12 atoms, 75 k-points, with a search for the band edges over many further k-points): 25 s on 16 vCPUs (Intel Xeon).", "Together these used 11 vCPU-minutes.", "Of these, the runs added for a study of the band edges with spin–orbit coupling (methods run: r²SCAN+SOC) used 6.7 vCPU-minutes.", "A calculation may also rest on runs that weren't added for it."]}}